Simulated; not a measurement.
{"formula": "LaPd2Au4", "space_group": "I4/mmm", "property": "electric field gradients and quadrupole couplings", "method": {"name": "r²SCAN", "program": "our DFT code", "known_error": "These runs use's own PAW data, which differ from the ground state's."}, "notes": ["The gradients are for atoms at rest. Vzz is the tensor's principal value of largest size. A coupling is the size of eQVzz/h, for the isotope's tabulated quadrupole moment Q (Stone, IAEA, INDC(NDS)-0833, 2021).", "Spin–orbit coupling is left out, which can move the gradients at and beside Au. In our tests it moved some heavy elements' by next to nothing, and Bi's in Bi₂Se₃ by over half."], "caution": "Some of these results are doubtful; see the notes after them.", "values": {"sites": {"La": {"Vzz_1e21_V_per_m2": 1.28, "asymmetry": 0.0, "isotope": "139La", "quadrupole_coupling_size_MHz": 6.37, "highest_NQR_line_MHz": 1.36}, "Pd": {"Vzz_1e21_V_per_m2": -3.71, "asymmetry": 0.0, "isotope": "105Pd", "quadrupole_coupling_size_MHz": 59.2, "highest_NQR_line_MHz": 17.8}, "Au": {"Vzz_1e21_V_per_m2": 21.8, "asymmetry": 0.94, "Vzz_axis": "at right angles to c (towards a neighbouring La)", "isotope": "197Au", "quadrupole_coupling_size_MHz": 288, "highest_NQR_line_MHz": 164}}}, "structure": {"cell": {"a": 7.025, "c": 5.438}, "sites": [["La", "2a", 0, 0, 0], ["Pd", "4d", 0, 0.5, 0.25], ["Au", "8h", 0.3028, 0.3028, 0]], "relaxed_in": "r²SCAN", "starting_structure": "a calculated one from the Alexandria database"}, "ground_state": {"method": "r²SCAN", "program": "our DFT code", "energy_above_hull_meV_per_atom": 33, "magnetic_order": "none"}, "notes_on_the_results": {"notes": ["By Löwdin's projections in our DFT code, Au's d orbitals hold 9.69 electrons, and dxy + dx²−y² − (dxz + dyz)/2 − dz² is +0.04, with z along the axis of Vzz. These counts move charge from anions to cations, so they compare only between sites with like neighbours, and to about 0.03 electron. A positive imbalance makes Vzz more positive, but uneven p orbitals, which aren't counted, often outweigh it.", "The gradient at Pd is what is left of large parts that cancel. In our repeats of gradients over 0.3 × 10²¹ V/m² that passed our other checks, our DFT code's and VASP's sizes differed by over a quarter at 3 of 36 sites of Pd.", "The gradient at Au is less sure than the known error says. Those of linear gold(I) were 11 to 38% too small, and those of square-planar gold(III) up to 1.9 mm/s off, most of all where the measured one is near zero.", "At La and Pd, a coarser mesh of k-points may change the gradient by up to a quarter, or by 0.04 × 10²¹ V/m² where it is small.", "Where the asymmetry is near 1, Vzz's sign and axis say little."]}, "run_times": {"this_property": ["Our DFT code, r²SCAN single point with electric field gradients (7 atoms, 2,880 k-points): 2.2 min on 4 vCPUs (Intel Xeon).", "Our DFT code, r²SCAN single point with electric field gradients on a coarser k-mesh as a check (7 atoms, 1,372 k-points): 20 s on 4 vCPUs (Intel Xeon).", "Our DFT code, r²SCAN single point (7 atoms, 9×9×9 k-mesh): 15 s on 4 vCPUs (AMD EPYC).", "Together these used 11 vCPU-minutes."]}}